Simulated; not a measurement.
{"formula": "RbKCdCl4", "space_group": "I4mm", "property": "orbital make-up of the electronic states", "method": {"name": "r²SCAN+rVV10, with Löwdin's projections of the states", "program": "our DFT code", "known_error": "In our tests on 61 crystals, our DFT code and VASP agreed within 0.05 eV on a centre and 1 point on a share nine times in ten, but another choice of orbitals often changes a share by 10 to 60% of itself, and typically moves a centre by 0.1 eV, or by 0.3 for an early metal's d and 0.7 for a metal's p."}, "notes": ["Our DFT code projects the states on free atoms' orbitals, made orthogonal by Löwdin's method, and our own script averages over energy, so counts and shares are approximate.", "A shell's centre is the mean energy of the middle 80% of its filled states, over all its element's atoms, and its marks are the means around their 10% and 90% points. Its count includes its share of the bonds, so a formally empty shell has one too.", "In our tests against measurement (in arXiv:1505.05245 and arXiv:2007.11150), r²SCAN put the d states of Zn and Cd 1.6 to 3.2 eV too high.", "Energies are from the valence-band top, and states are counted down to −17 eV. A shell may have gaps between its marks, so its centre is a mean and needn't be a level. Weight in a distant band can pull a mark far out, and the centre too.", "The shares of the highest filled and the lowest empty state are means over any states that are degenerate with them. Those within 0.3 eV can differ, since a flatter band nearby can outweigh that state.", "These states are calculated without spin–orbit coupling, which would split Rb 4p.", "The remaining notes are on the crystal's structure and ground state.", "The gap of a halide in r²SCAN+rVV10 is typically 25 to 35% too narrow, by our tests."], "caution": "Some of these results are doubtful; see the notes after them.", "values": {"filled_shells": {"Rb 4p": {"electrons_per_atom": 6.0, "centre_eV": -8.69, "lower_mark_eV": -8.7, "upper_mark_eV": -8.6}, "K 3p": {"electrons_per_atom": 6.0, "centre_eV": -11.68, "lower_mark_eV": -11.7, "upper_mark_eV": -11.6}, "Cd 4d": {"electrons_per_atom": 10.0, "centre_eV": -6.53, "lower_mark_eV": -6.9, "upper_mark_eV": -5.8}, "Cl 3p": {"electrons_per_atom": 5.7, "centre_eV": -1.12, "lower_mark_eV": -2.9, "upper_mark_eV": -0.3}}, "shares_within_0.3_eV_of_the_valence_band_top_percent": {"Cl 3p": 93, "Cd 4d": 5, "the rest": 1}, "shares_within_0.3_eV_of_the_conduction_band_bottom_percent": {"Cl 3p": 17, "the rest": 82}, "shares_of_the_highest_filled_state_percent": {"Cl 3p": 87, "Cd 4d": 13}, "shares_of_the_lowest_empty_state_percent": {"Cl 3p": 14, "the rest": 85}}, "structure": {"cell": {"a": 5.157, "c": 15.826}, "sites": [["Rb", "2a", 0, 0, 0], ["K", "2a", 0, 0, 0.2773], ["Cd", "2a", 0, 0, 0.6378], ["Cl", "2a", 0, 0, 0.4737], ["Cl", "2a", 0, 0, 0.8015], ["Cl", "4b", 0, 0.5, 0.1418]], "relaxed_in": "r²SCAN+rVV10", "starting_structure": "a calculated one from the Alexandria database"}, "ground_state": {"method": "r²SCAN+rVV10", "program": "our DFT code", "energy_above_hull_meV_per_atom": 37, "magnetic_order": "none"}, "notes_on_the_results": {"notes": ["The highest energy at which Rb 4p holds most of the states is −8.63 eV, and the next band begins 1.45 eV above that. The highest energy at which K 3p holds most of the states is −11.63 eV, and the next band begins 2.90 eV above that.", "The rest of the states lies in shells that aren't named, such as most elements' outer s, or in no orbital, as between the atoms. At the conduction-band bottom it is so large that the named shells are a poor description. Most metals' empty p shells aren't projected on, so their neighbours' counts and shares take in part of that weight."]}, "run_times": {"this_property": ["Our DFT code, r²SCAN+rVV10 single point with density of states (7 atoms, 5×5×5 k-mesh, 12×12×12 k-mesh for the density of states): 18 s on 16 vCPUs (Intel Xeon)."]}}